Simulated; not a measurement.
{"formula": "ScRe2O6", "space_group": "P2_1/c", "property": "surface energy and work function", "of": {"face": "(1 0 0)", "terminations": ["O, with Sc at 0.88 Å beneath it as cut", "O, with Re at 0.72 Å beneath it as cut"]}, "method": {"name": "r²SCAN on a slab", "program": "dft", "known_error": "In our r²SCAN tests, work functions were 0.2 eV too low on average and up to 0.7 (37 faces of 16 crystals), and five elements' mean surface energies within 21% of measurement; compounds' are untested."}, "notes": ["The surface stress is rough: in our test on one face of a metal, it went from 0.8 to 1.9 N/m with the mesh and the thickness.", "The cut breaks 7.4 Re–O (1.94 Å) and 7.4 Sc–O (2.16 Å) bonds per nm², for the two new faces together.", "The slab's two sides differ, so its energy and stress are their means, and any pair of numbers is in the order of the terminations.", "The slab is bare and stoichiometric. A learned potential (PET-OMat) chose its cut and starting positions, from which r²SCAN relaxed it, with its middle held. A reconstruction may have been missed, and no other thickness was tried.", "The values leave out spin–orbit coupling."], "structure": {"cell": {"a": 7.485, "b": 4.815, "c": 5.613, "beta": 97.89}, "sites": [["Sc", "2a", 0, 0, 0], ["Re", "4e", 0.3509, 0.0093, 0.3722], ["O", "4e", 0.1185, 0.6753, 0.8261], ["O", "4e", 0.2536, 0.2175, 0.0793], ["O", "4e", 0.4299, 0.7328, 0.1579]], "relaxed_in": "r²SCAN", "starting_structure": "a calculated one from the Materials Project", "slab": {"atoms": 36, "thickness_A": 14.8, "surface_cell": {"a": 4.81, "b": 5.61, "gamma": 90.0}}}, "values": {"mean_surface_energy_J_per_m2": 1.98, "work_function_eV": [5.54, 4.13], "mean_tensile_surface_stress_averaged_over_directions_N_per_m": 1.0, "outer_atoms_move_out_from_slab_middle_A": [{"O": -0.14}, {"O": -0.01}]}, "ground_state": {"method": "r²SCAN", "program": "dft", "energy_above_hull_meV_per_atom": 4, "magnetic_order": "none"}, "notes_on_the_results": {"notes": ["Another cut of this face gives 1.99 J/m², as the mean of its two sides."]}, "run_times": {"this_property": ["The learned potential PET-OMat, first guess at the structure, which DFT may not use (18 atoms): 9 s on 4 vCPUs (Intel Xeon).", "The learned potential PET-OMat, screening and relaxations of candidate slabs, 4 runs: from 1.7 min (at most 112 atoms, 1 face) to 13 min (at most 112 atoms, 12 faces) on 16 vCPUs (AMD EPYC), summing to 23 min.", "r²SCAN relaxation in a fixed cell, 4 runs (cell with vacuum): from 43 s (36 atoms, 56 k-points, 6 steps) to 2.4 min (72 atoms, 28 k-points, 9 steps) on 16 vCPUs (AMD EPYC), summing to 5.5 min.", "r²SCAN single point, 8 runs: from 23 s (18 atoms, 1,152 k-points) to 1.8 min (72 atoms, 56 k-points, cell with vacuum) on 16 vCPUs (AMD EPYC), summing to 7.6 min.", "Together these used 9.6 vCPU-hours.", "These runs were for 4 cuts of its faces together."]}}